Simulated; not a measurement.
{"formula": "Na5GeP3", "space_group": "P2_1/c", "property": "effective masses", "method": {"name": "r²SCAN without spin–orbit coupling or phonons, as the bare bands' conductivity masses, averaged over each edge's carriers at 300 K", "program": "The DFT code and BoltzTraP2 26.3.1", "known_error": "In our tests against HSE06 with spin–orbit coupling, r²SCAN's mean masses were 8% off for the electrons of 12 semiconductors and 13% off for the holes of nine, which were mostly too light."}, "notes": ["A carrier's mass is the harmonic mean over directions.", "The distance to the next band is the least at one k-point, among the states within 0.1 eV of the edge.", "Coordinates of k are in the reciprocal axes of the conventional cell.", "The remaining notes are on the crystal's structure and ground state.", "The gap in r²SCAN is typically 20 to 30% too narrow, by our tests."], "caution": "The crystal's structure or ground state is in some doubt; see the notes after the results.", "values": {"electron_mass_mₑ": 1.0, "electron_masses_by_direction_mₑ": {"along b": 0.67, "normal to the ab plane": 0.8, "along a": 6.1}, "electron_density_of_states_mass_mₑ": 3.1, "effective_density_of_conduction_states_at_300_K_per_cm3": 1.4e+20, "conduction_bottom_at": "near k = (0.3, 0.38, −0.25)", "distance_to_the_next_conduction_band_eV": 0.0, "hole_mass_mₑ": 2.2, "hole_masses_by_direction_mₑ": {"along b": 1.7, "at 6° from the normal to the ab plane": 1.8, "at 6° from a": 5.0}, "hole_density_of_states_mass_mₑ": 3.7, "effective_density_of_valence_states_at_300_K_per_cm3": 1.8e+20, "valence_top_at": "Γ", "distance_to_the_next_valence_band_eV": 0.0}, "structure": {"cell": {"a": 8.023, "b": 7.326, "c": 15.357, "beta": 121.38}, "sites": [["Na", "4e", 0.0607, 0.0053, 0.2418], ["Na", "4e", 0.2519, 0.5323, 0.584], ["Na", "4e", 0.3338, 0.6498, 0.2583], ["Na", "4e", 0.3408, 0.1636, 0.9191], ["Na", "4e", 0.413, 0.0164, 0.5877], ["Ge", "4e", 0.0141, 0.1427, 0.5865], ["P", "4e", 0.0206, 0.1868, 0.4336], ["P", "4e", 0.2632, 0.7376, 0.4191], ["P", "4e", 0.3112, 0.2358, 0.7272]], "relaxed_in": "r²SCAN", "starting_structure": "a calculated one from the Materials Project"}, "ground_state": {"method": "r²SCAN", "program": "dft", "energy_above_hull_meV_per_atom": 0, "magnetic_order": "none"}, "notes_on_the_results": {"notes": ["The remaining notes are on the crystal's structure and ground state.", "Learned potentials relaxed some other structures of this formula and put them higher, and DFT didn't calculate them, so one may still be lower."]}, "run_times": {"this_property": ["r²SCAN single point with band energies, 7 runs (36 atoms, 18 k-points): from 8 s (bands at 1 k-point) to 79 s (bands at 320 k-points) on 16 vCPUs (AMD EPYC), summing to 5.7 min.", "BoltzTraP2, band interpolation and Boltzmann transport (36 atoms, 10 bands, 705 irreducible k-points): 20 s on 4 vCPUs (AMD EPYC).", "Together these used 93 vCPU-minutes."]}}